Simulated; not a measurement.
{"material": "perovskite KNbO₃, as a (001) film at +3% biaxial strain", "wanted": "its permittivity, soft modes and gap, as a capacitor's dielectric", "series": ["perovskite KMO₃, as a (001) film at +3% biaxial strain: M changes", "perovskite KNbO₃, as a (001) film under biaxial strain: the strain changes"], "method": "Plane-wave PAW DFT in VASP 6.6.1 (a patched build, r10), at 0 K and without spin, in a neutral periodic cell, K₄Nb₄O₁₂. It has a cutoff of 600 eV, mostly the GW potentials, a correction for Pulay stress, and 16 k-points, moved a quarter of a step off Γ. The learned potential PET-MAD searched for distortions from 34 shaken starts, in 2 orientations, and PBEsol relaxed its lowest 2 minima and went on from the lowest. Each functional relaxed the atoms and the lattice itself, and went on downhill wherever a vibration at Γ was unstable, alone or with a strain, whose stiffness was taken from the learned potential. So only distortions with this cell's period were tried. The film is a bulk cell with no surfaces, which can stretch and shear out of its plane. Its strain is counted from the stress-free cell's lattice in the same functional, made cubic at its own volume, and is positive in tension. Force constants are by central differences: along all 57 directions in PBEsol, and along the soft and polar ones (12 in r²SCAN+rVV10 and 12 in the LDA) in the others, with PBEsol's between the rest. Optical permittivities and Born charges are by perturbation theory, which VASP doesn't have for meta-GGAs. So each permittivity that is labelled r²SCAN+rVV10 has that functional's structure and forces, but PBEsol's optical part and Born charges on that structure. For fields of 1 MV/cm, the atoms are relaxed at fixed strain under the field's forces on their zero-field Born charges, with the symmetry that the field leaves. Gaps are on a finer mesh through Γ. A hybrid's is for the r²SCAN+rVV10 structure, as PBEsol's gap there plus the hybrid's change from it on a coarse mesh. The dielectric-dependent hybrid is PBE0 with its share of exact exchange set to 1 over PBEsol's mean optical permittivity there. G₀W₀'s gap is likewise PBEsol's plus its change, from PBEsol's orbitals in the primitive cell, with full-frequency screening and the basis extrapolated from cutoffs of 250 and 400 eV.", "definitions": "Permittivities are relative and at fixed strain, for one domain with classical ions at 0 K, and have no part from moving walls, hopping defects or carriers. a, b and c are the conventional axes of the ideal perovskite structure, as this cell deforms them. Where it shears them, values along a, b and c are along the three perpendicular directions that lie nearest to them. A mean is a third of the trace. A numerical range is for every force constant being 0.1 eV/Å² stiffer or softer, and a permittivity is given as over a value where a direction that carries a dipole is too flat to resolve. The permittivity between two fields is the change in electric displacement over the change in field, each applied to the relaxed cell. An axis's soft mode is the lowest transverse vibration that gives at least a tenth of the ions' permittivity along it, or else the one that gives most. Where several give about a tenth, a slight change in the forces can change which that is. Even with no strain, a film's plane can split equal vibrations, and so their share. A negative frequency is an imaginary one. A polar distortion is one that allows a polarisation which the ions on their ideal sites wouldn't, and may be only a dopant's off-centring. Shifts are from the nearest ideal sites, less the anions' mean shift. Their polarisation has no part from the electrons, and includes that of the atoms that move around a dopant or vacancy, which isn't ferroelectricity. Space groups hold within 0.012 Å, and coordinations are Hoppe's effective ones. A cell's framework is the bonds of the cations on Nb's sites, up to 1.3 times each one's mean length. The cell counts as its phase while it keeps most of the ideal framework's bonds, gains few others, and keeps roughly its shape, so it may be tilted, distorted, or rebuilt around a dopant.", "known_errors": ["Against measurements, where the first method is judged by marks that were set beforehand. In these checks alone, a cell with any polar distortion counts as having a 1/ε of 0, since none of the measured crystals is ferroelectric.", "1/ε of titanates and KTaO₃ at room temperature, in r²SCAN+rVV10, PBEsol and the LDA: 5 values are off by a mean 46%, 61% and 32%, or with signs −43%, −61% and −12% (mark 20%). That misses. Scored again afterwards, with each polar cell's own permittivity: 5 values are off by a mean 36%, 42% and 32%, or with signs −33%, −41% and −12%.", "1/ε of rutile, titanates and BaZrO₃ under 50 K, in r²SCAN+rVV10, PBEsol and the LDA: 6 values are off by a mean 32%, 49% and 31%, or with signs −27%, −49% and −2.7% (mark 20%). That misses.", "1/ε between undoped oxides or their axes, in r²SCAN+rVV10, PBEsol and the LDA: 20 changes are off by 23%, 24% and 26% of their mean size (mark 50%); the sign is right in 20, 20 and 20 of 20 (mark 80%). That passes. Scored again afterwards, with each polar cell's own permittivity: 20 changes are off by 24%, 26% and 26% of their mean size; the sign is right in 20, 19 and 20 of 20.", "Whether a crystal, alloy or strained film is ferroelectric when cold, in r²SCAN+rVV10, PBEsol and the LDA: it's right in 17, 15 and 17 of 19 (mark 80%). That passes.", "Anatase's soft mode under strain, with no measurement on strained rutile, in r²SCAN+rVV10, PBEsol and the LDA: 3 changes are off by 113%, 121% and 62% of their mean size (mark 50%); the sign is right in 3, 3 and 3 of 3 (mark 100%). That misses.", "SrTiO₃'s permittivity between ±1 MV/cm at room temperature, from a fit that is probably extrapolated, and which of two directions in rutile a field lowers more, in r²SCAN+rVV10, PBEsol and the LDA: 1 value is off by 39%, 54% and 17%, or with signs 39%, 54% and 17% (mark 30%); the sign is right in 1, 1 and 1 of 1 (mark 100%). That misses.", "Undoped oxides' soft modes at room temperature, in r²SCAN+rVV10, PBEsol and the LDA: 11 values are off by a mean 17%, 27% and 15%, or with signs −14%, −27% and −9% (mark 15%). That misses.", "Lattice constants from rutile to RuO₂, IrO₂ and SnO₂, in r²SCAN+rVV10, PBEsol and the LDA: 6 changes are off by 10%, 17% and 16% of their mean size (mark 20%); the sign is right in 6, 6 and 6 of 6 (mark 100%). That passes.", "Undoped oxides' lattice constants at room temperature, in r²SCAN+rVV10, PBEsol and the LDA: 12 values are off by a mean 0.2%, 0.3% and 1.2%, or with signs −0.2%, −0.3% and −1.2% (mark 0.5%). That passes.", "Undoped oxides' optical permittivity, which for the first method is PBEsol's on its structure, in r²SCAN+rVV10, PBEsol and the LDA: 7 values are off by a mean 15%, 16% and 15%, or with signs 15%, 16% and 15% (mark 10%). That misses.", "Undoped oxides' gaps, mostly optical ones, in HSE06, the dielectric-dependent hybrid, r²SCAN+rVV10, PBEsol and the LDA: 18 values are off by a mean 8%, 6%, 29%, 42% and 40%, or with signs −2.6%, 3.0%, −29%, −42% and −40% (mark 10%); 11 changes are off by 38%, 20%, 38%, 48% and 43% of their mean size (mark 50%); the sign is right in 10, 11, 10, 9 and 10 of 11 (mark 80%). That passes.", "A ferroelectric cell's permittivity is that of one frozen domain. So a dopant or strain that makes it more polar can lower it here, and yet raise it at room temperature, by bringing the Curie point nearer. No such permittivity has a check against measurements.", "A finer k-mesh moved a soft mode's force constant by up to 0.1 eV/Å² in rutile, anatase and SrTiO₃, which is about 3% of a permittivity of 100, and 30% of one of 1,000. Equivalent axes can differ by as much. Four cases were repeated whole on finer meshes, which moved their gaps by under 1%.", "In the first 63 repeats in Quantum ESPRESSO, with other potentials, PBEsol's 1/ε differed by a median 3%. Soft crystals differed more: KTaO₃'s permittivity was about 330 here and 2,500 there, and BaO's 109 and 75.", "The learned potential slightly favours polar forms. Of the first 135 cells that were searched again from another seed, two ended lower, by 1 and 4 meV per formula unit. "], "doubts": ["Some of these results are doubtful; see the notes after them."], "static_permittivity_normal_to_the_film": {"r²SCAN+rVV10": 58.9, "PBEsol": 59.3, "LDA": 49.9}, "static_permittivity_along_a_b_c": {"r²SCAN+rVV10": [16.1, 16.1, 58.9], "PBEsol": [17.0, 17.0, 59.3], "LDA": [20.4, 20.4, 49.9]}, "mean_static_permittivity": {"r²SCAN+rVV10": 30.4, "PBEsol": 31.1, "LDA": 30.2}, "principal_static_permittivities": {"r²SCAN+rVV10": [12.8, 19.5, 58.9], "PBEsol": [13.5, 20.4, 59.3], "LDA": [16.2, 24.5, 49.9]}, "optical_permittivity_along_a_b_c": {"PBEsol on the r²SCAN+rVV10 structure": [4.74, 4.74, 5.55], "PBEsol": [4.77, 4.77, 5.57], "LDA": [4.97, 4.97, 5.66]}, "normal to the film": {"static_permittivity's_numerical_range": {"r²SCAN+rVV10": [57.9, 59.9], "PBEsol": [58.2, 60.4], "LDA": [49.2, 50.7]}, "permittivity_between_fields_of_±1_MV_per_cm": {"r²SCAN+rVV10": 57.5, "PBEsol": 58.1, "LDA": 49.8}, "polarisation_gained_in_each_field_uC_per_cm2": {"r²SCAN+rVV10": [5.0, 5.0], "PBEsol": [5.06, 5.06], "LDA": [4.32, 4.32]}, "energy_stored_in_each_field_J_per_cm3": {"r²SCAN+rVV10": [2.46, 2.46], "PBEsol": [2.49, 2.49], "LDA": [2.16, 2.16]}}, "soft_mode_along_a_b_c_per_cm": {"r²SCAN+rVV10": [303, 303, 199], "PBEsol": [296, 296, 195], "LDA": [160, 160, 212]}, "its_share_of_the_ions'_permittivity": {"r²SCAN+rVV10": [0.35, 0.35, 0.84], "PBEsol": [0.34, 0.34, 0.92], "LDA": [0.1, 0.1, 0.9]}, "the_cell's_lowest_and_highest_optical_vibration_per_cm": {"PBEsol": [104, 874]}, "gap_eV": {"r²SCAN+rVV10": 2.74, "PBEsol": 2.3, "LDA": 2.16, "HSE06": 3.71, "dielectric-dependent hybrid": 4.03, "G₀W₀": 4.1}, "dielectric-dependent_hybrid's_share_of_exact_exchange": 0.199, "space_group": {"r²SCAN+rVV10": "Amm2, with a polar distortion", "PBEsol": "Amm2, with a polar distortion", "LDA": "Amm2, with a polar distortion"}, "a_b_c_A": {"r²SCAN+rVV10": [4.127, 4.127, 3.914], "PBEsol": [4.125, 4.125, 3.913], "LDA": [4.083, 4.083, 3.885]}, "angles_deg": {"r²SCAN+rVV10": [90.0, 90.0, 90.0], "PBEsol": [90.0, 90.0, 90.0], "LDA": [90.0, 90.0, 90.0]}, "volume_per_formula_unit_A3": {"r²SCAN+rVV10": 66.66, "PBEsol": 66.57, "LDA": 64.76}, "mean_polar_shift_of_Nb_along_a_b_c_A": {"r²SCAN+rVV10": [-0.186, 0.186, 0.0], "PBEsol": [-0.183, 0.183, 0.0], "LDA": [-0.166, 0.166, 0.0]}, "polarisation_of_the_ions'_shifts_by_formal_charges_uC_per_cm2": {"r²SCAN+rVV10": 35.5, "PBEsol": 35.3, "LDA": 33.0}, "mean_angle_at_the_anions_that_join_octahedra_deg": {"r²SCAN+rVV10": 169.0, "PBEsol": 169.2, "LDA": 169.8}, "as_a_film": {"normal_along_a_b_c": [0.0, 0.0, 1.0], "mean_stress_in_the_plane_GPa": {"r²SCAN+rVV10": 4.1, "PBEsol": 3.9, "LDA": 5.7}, "energy_over_the_stress-free_cell_meV_per_formula_unit": {"r²SCAN+rVV10": 47.3, "PBEsol": 44.6, "LDA": 70.5}}, "what_explains_them_in_r²SCAN+rVV10": {"by_element": {"K": {"mean_bond_A": 2.853, "shortest_bond_A": 2.721, "coordination": 11.6, "largest_shift_A": 0.16, "mean_PBEsol_born_charge_along_a_b_c_e": [1.2, 1.2, 1.15]}, "Nb": {"mean_bond_A": 1.942, "shortest_bond_A": 1.861, "coordination": 4.7, "largest_shift_A": 0.26, "mean_PBEsol_born_charge_along_a_b_c_e": [6.52, 6.52, 8.48]}, "O": {"largest_shift_A": 0.05, "mean_PBEsol_born_charge_along_a_b_c_e": [-2.57, -2.57, -3.21]}}, "framework's_bonds": {"ideal": 24, "lost": 0, "new": 0}, "valence_edge": {"over_the_mean_potential_at_the_oxygen_cores_eV": 122.3, "elements'_shares": {"O": 1.0}}, "conduction_edge": {"over_the_mean_potential_at_the_oxygen_cores_eV": 125.04, "elements'_shares": {"Nb": 0.84, "O": 0.15}}}, "changes": {"from": "perovskite KNbO₃, as a (001) film at 0% biaxial strain", "1000 over the static permittivity normal to the film": {"r²SCAN+rVV10": -6.9, "PBEsol": -5.3, "LDA": 7.1, "methods_agree_on_the_sign": "no"}, "1000 over the mean static permittivity": {"r²SCAN+rVV10": 9.2, "PBEsol": 10.3, "LDA": 20.4, "methods_agree_on_the_sign": "yes"}, "the permittivity between fields of ±1 MV/cm normal to the film": {"r²SCAN+rVV10": 13.1, "PBEsol": 9.5, "LDA": -216.2, "methods_agree_on_the_sign": "no"}, "the gap, in eV": {"r²SCAN+rVV10": 0.13, "PBEsol": 0.15, "LDA": 0.24, "HSE06": 0.14, "dielectric-dependent hybrid": 0.3, "methods_agree_on_the_sign": "yes"}}, "r²SCAN+rVV10_structure": {"cell_A": [[4.127, 0.0, 3.914], [-4.127, 0.0, 3.914], [0.0, -8.254, 0.0]], "fractional_positions": {"K": "0.9933 0.0067 0.4933; 0.9933 0.0067 0.9933; 0.4933 0.5067 0.4933; 0.4933 0.5067 0.9933", "Nb": "0.9848 0.5152 0.7348; 0.9848 0.5152 0.2348; 0.4848 0.0152 0.7348; 0.4848 0.0152 0.2348", "O": "0.0018 0.4982 0.5100; 0.0018 0.4982 0.0100; 0.2600 0.2400 0.7518; 0.5018 0.9982 0.5100; 0.2600 0.2400 0.2518; 0.5018 0.9982 0.0100; 0.2601 0.7399 0.7601; 0.2601 0.7399 0.2601; 0.7601 0.2399 0.7601; 0.7600 0.7400 0.7518; 0.7601 0.2399 0.2601; 0.7600 0.7400 0.2518"}}, "notes_on_the_results": {"doubts": ["In r²SCAN+rVV10, PBEsol and the LDA the cell is polar, so its permittivity may be a frozen ferroelectric's, and far from that at room temperature."]}, "run_times": ["a search with the learned potential PET-MAD, 2 runs (20 atoms): 66 to 110 s each on 16 vCPUs (AMD EPYC).", "PBEsol relaxation in VASP, 9 runs (20 atoms): 113 to 534 s each on 16 vCPUs (AMD EPYC, Intel Xeon).", "PBEsol forces on displaced atoms in VASP, 4 runs (20 atoms): 677 to 854 s each on 16 vCPUs (AMD EPYC, Intel Xeon).", "r²SCAN+rVV10 relaxation in VASP, 3 runs (20 atoms): 698 to 1,376 s each on 16 vCPUs (AMD EPYC, Intel Xeon).", "PBEsol permittivity and Born charges by perturbation theory in VASP, 4 runs (20 atoms): 559 to 769 s each on 16 vCPUs (AMD EPYC).", "r²SCAN+rVV10 forces on displaced atoms in VASP, 4 runs (20 atoms): 735 to 1,083 s each on 16 vCPUs (AMD EPYC).", "r²SCAN+rVV10 relaxation under constant forces in VASP, 3 runs (20 atoms): 735 to 1,046 s each on 16 vCPUs (AMD EPYC).", "PBEsol relaxation under constant forces in VASP, 3 runs (20 atoms): 197 to 232 s each on 16 vCPUs (AMD EPYC).", "LDA relaxation in VASP, 4 runs (20 atoms): 313 to 500 s each on 16 vCPUs (AMD EPYC, Intel Xeon).", "LDA forces on displaced atoms in VASP, 2 runs (20 atoms): 559 to 587 s each on 16 vCPUs (AMD EPYC).", "LDA permittivity and Born charges by perturbation theory in VASP, 2 runs (20 atoms): 540 to 583 s each on 16 vCPUs (AMD EPYC).", "LDA relaxation under constant forces in VASP, 3 runs (20 atoms): 123 to 483 s each on 16 vCPUs (AMD EPYC).", "r²SCAN+rVV10 levels on a fine mesh in VASP (20 atoms): 502 s on 16 vCPUs (AMD EPYC).", "PBEsol levels on a fine mesh in VASP, 3 runs (20 atoms): 148 to 246 s each on 16 vCPUs (AMD EPYC, Intel Xeon).", "LDA levels on a fine mesh in VASP (20 atoms): 205 s on 16 vCPUs (AMD EPYC).", "HSE06 single point in VASP, 2 runs (20 atoms): 338 to 465 s each on 32 vCPUs (AMD EPYC).", "dielectric-dependent hybrid single point in VASP (20 atoms): 574 s on 32 vCPUs (AMD EPYC).", "PBEsol levels corrected by G₀W₀ in VASP (5 atoms): 1,207 s on 32 vCPUs (AMD EPYC)."]}